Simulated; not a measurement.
{"formula": "InIrSe3", "space_group": "R-3", "property": "orbital make-up of the electronic states", "method": {"name": "r²SCAN+rVV10, with Löwdin's projections of the states", "program": "our DFT code", "known_error": "In our tests on 61 crystals, our DFT code and VASP agreed within 0.05 eV on a centre and 1 point on a share nine times in ten, but another choice of orbitals often changes a share by 10 to 60% of itself, and typically moves a centre by 0.1 eV, or by 0.3 for an early metal's d and 0.7 for a metal's p."}, "notes": ["Our DFT code projects the states on free atoms' orbitals, made orthogonal by Löwdin's method, and our own script averages over energy, so counts and shares are approximate.", "A shell's centre is the mean energy of the middle 80% of its filled states, over all its element's atoms, and its marks are the means around their 10% and 90% points. Its count includes its share of the bonds, so a formally empty shell has one too.", "Energies are from the valence-band top, and states are counted down to −12 eV, or −17 for In 5s, In 5p and Se 4p. A shell may have gaps between its marks, so its centre is a mean and needn't be a level. Weight in a distant band can pull a mark far out, and the centre too.", "The shares of the highest filled and the lowest empty state are means over any states that are degenerate with them. Those within 0.3 eV can differ, since a flatter band nearby can outweigh that state.", "The rest of the states lies in shells that aren't named, such as most elements' outer s, or in no orbital, as between the atoms. Most metals' empty p shells aren't projected on, so their neighbours' counts and shares take in part of that weight.", "These states are calculated without spin–orbit coupling, which would split In 5p, Ir 5d and Se 4p."], "caution": "The crystal's structure or ground state is in some doubt; see the notes after the results.", "structure": {"cell": {"a": 6.573, "c": 19.561}, "sites": [["In", "3a", 0, 0, 0], ["In", "3b", 0, 0, 0.5], ["Ir", "6c", 0, 0, 0.1743], ["Se", "18f", 0.0161, 0.3159, 0.9021]], "relaxed_in": "r²SCAN+rVV10", "starting_structure": "a calculated one from the Alexandria database"}, "values": {"filled_shells": {"In 5s": {"electrons_per_atom": 1.1, "centre_eV": -5.54, "lower_mark_eV": -11.8, "upper_mark_eV": -1.6}, "In 5p": {"electrons_per_atom": 1.6, "centre_eV": null, "lower_mark_eV": null, "upper_mark_eV": -1.3}, "Ir 5d": {"electrons_per_atom": 7.7, "centre_eV": -2.4, "lower_mark_eV": -4.9, "upper_mark_eV": -0.5}, "Se 4p": {"electrons_per_atom": 4.4, "centre_eV": -3.19, "lower_mark_eV": -5.9, "upper_mark_eV": -0.7}}, "shares_within_0.3_eV_of_the_valence_band_top_percent": {"Se 4p": 50, "Ir 5d": 43, "In 5p": 3, "the rest": 3}, "shares_within_0.3_eV_of_the_conduction_band_bottom_percent": {"In 5s": 38, "Se 4p": 38, "Ir 5d": 6, "In 5p": 2, "the rest": 16}, "shares_of_the_highest_filled_state_percent": {"Ir 5d": 47, "Se 4p": 47, "In 5p": 2, "In 5s": 1, "the rest": 3}, "shares_of_the_lowest_empty_state_percent": {"In 5s": 48, "Se 4p": 27, "Ir 5d": 2, "the rest": 23}}, "ground_state": {"method": "r²SCAN+rVV10", "program": "our DFT code", "energy_above_hull_meV_per_atom": 63, "magnetic_order": "none"}, "notes_on_the_results": {"notes": ["Part of In 5p lies far down, among the s bands, which pull its lower mark down to −13.8 eV, and can pull its centre too, which comes out at −6.49 eV, so neither is given as a value.", "The remaining notes are on the crystal's structure and ground state.", "In r²SCAN+rVV10, a gap as narrow as this crystal's is often half the real one, or less."]}, "run_times": {"this_property": ["Our DFT code, r²SCAN+rVV10 single point with density of states (10 atoms, 6×6×6 k-mesh, 10×10×10 k-mesh for the density of states): 21 s on 16 vCPUs (AMD EPYC)."]}}